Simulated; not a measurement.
{"formula": "BaZn2Ti2O7", "space_group": "Imm2", "property": "electric field gradients and quadrupole couplings", "method": {"name": "r²SCAN", "program": "dft", "known_error": "In our tests on 74 crystals, 83 quadrupole couplings of various elements lay typically 10% from the measured ones, and within 25% four times in five, though small ones can be far off."}, "notes": ["The gradients are for atoms at rest. Vzz is the tensor's principal value of largest size. A coupling is the size of eQVzz/h, for the isotope's tabulated quadrupole moment Q (Stone, IAEA, INDC(NDS)-0833, 2021). A site's number counts its element's sites in the structure's order.", "The remaining notes are on the crystal's structure and ground state.", "The gap in r²SCAN is typically 20 to 30% too narrow, by our tests."], "caution": "Some of these results are doubtful; see the notes after them.", "structure": {"cell": {"a": 3.765, "b": 16.279, "c": 4.946}, "sites": [["Ba", "2a", 0, 0, 0], ["Zn", "4d", 0, 0.2658, 0.4761], ["Ti", "4d", 0, 0.3856, 0.9916], ["O", "2b", 0, 0.5, 0.8976], ["O", "4d", 0, 0.1189, 0.4083], ["O", "4d", 0, 0.2683, 0.8793], ["O", "4d", 0, 0.3842, 0.352]], "relaxed_in": "r²SCAN", "starting_structure": "a calculated one from the Alexandria database"}, "values": {"sites": {"Ba": {"Vzz_1e21_V_per_m2": -6.28, "asymmetry": 0.49, "isotope": "137Ba", "quadrupole_coupling_size_MHz": 35.8, "highest_NQR_line_MHz": 18.6}, "Zn": {"Vzz_1e21_V_per_m2": -3.71, "asymmetry": 0.6, "Vzz_axis": "along a", "isotope": "67Zn", "quadrupole_coupling_size_MHz": 10.9, "highest_NQR_line_MHz": 3.09}, "Ti": {"Vzz_1e21_V_per_m2": 4.95, "asymmetry": 0.66, "isotope": "49Ti", "quadrupole_coupling_size_MHz": 29.5, "highest_NQR_line_MHz": 6.04}, "O1": {"Vzz_1e21_V_per_m2": -3.58, "asymmetry": 0.51, "isotope": "17O", "quadrupole_coupling_size_MHz": 2.21, "highest_NQR_line_MHz": 0.635}, "O2": {"Vzz_1e21_V_per_m2": 2.06, "asymmetry": 0.71, "isotope": "17O", "quadrupole_coupling_size_MHz": 1.28, "highest_NQR_line_MHz": 0.355}, "O3": {"Vzz_1e21_V_per_m2": -2.48, "asymmetry": 0.02, "isotope": "17O", "quadrupole_coupling_size_MHz": 1.54, "highest_NQR_line_MHz": 0.461}, "O4": {"Vzz_1e21_V_per_m2": 3.47, "asymmetry": 0.88, "isotope": "17O", "quadrupole_coupling_size_MHz": 2.15, "highest_NQR_line_MHz": 0.579}}}, "ground_state": {"method": "r²SCAN", "program": "dft", "energy_above_hull_meV_per_atom": 59, "magnetic_order": "none"}, "notes_on_the_results": {"notes": ["Where the asymmetry is near 1, Vzz's sign and axis say little."]}, "run_times": {"this_property": ["r²SCAN single point with electric field gradients (12 atoms, 288 k-points): 21 s on 4 vCPUs (AMD EPYC)."]}}